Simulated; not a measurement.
{"series": "Core levels after adsorption of pyridine on metals with adsorbed O", "what_changes": "the metal, with its usual cover of O", "about": "These values are gathered from the members' own records, and the series may have further members that aren't given here. A pair of members is compared in the methods that have both. The methods disagree on it if two put it in opposite orders, each by more than any stated margin, and it's otherwise too close to tell if one is within that margin. Signs are counted likewise. A percentage is null where the mean size is within the margin. Agreement between methods doesn't show that they're right.", "quantities": [{"quantity": "N 1s binding energy from the Fermi level, in eV", "methods_and_checks": ["Plane-wave PAW DFT in VASP 6.6.1, as the difference of total energies with and without a core hole, corrected on a surface for the hole's periodic images. Each functional takes the same structure, which r²SCAN+rVV10 in our DFT code relaxed, mostly from a learned potential's proposal. Each element's binding energies are tied to one measured line, so the functionals' agreement on their size shows little, and it's their changes between members that test them. The runs have a frozen core, and on our test molecules r²SCAN's 2p shifts of Al, Si, P and S were on average 6 to 7% larger than all-electron PySCF's, by up to 0.6 eV, and some metals' were off by as large a share or more. A small shift whose initial- and final-state parts nearly cancel can be off by a larger one. A member with unlike atoms of an element gives the sort that its note names. Unless the quantity names an element, that atom can be of another element from one member to the next, as the one that binds comes first. Outside metals each face has its own zero, its vacuum level, so a change of binding energy between faces includes that of their potentials, and spectra wouldn't show it as it stands. Members can differ in their site and coverage, and their own records have the known errors."], "members": [{"member": "Mo(110), with half a layer of O in threefold hollows (2×1)", "note": "1s of N in pyridine, bonded to 2 C, and to 2 Mo of the surface; its sort is unchecked against measurements", "r²SCAN": 399.29, "RPBE": 399.21, "PBEsol": 399.38}, {"member": "Ru(0001), with a quarter layer of O in hcp hollows (2×2)", "note": "1s of N in pyridine, bonded to 2 C, and to Ru of the surface; its sort is unchecked against measurements", "r²SCAN": 399.23, "RPBE": 399.16, "PBEsol": 399.31}, {"member": "Ir(111), with a quarter layer of O in fcc hollows (2×2)", "note": "1s of N in pyridine, bonded to 2 C, and to Ir of the surface; its sort is unchecked against measurements", "r²SCAN": 399.4, "RPBE": 399.36, "PBEsol": 399.51}], "agreement": {"margin": 0.1, "all methods": {"on_each_member's_sign": {"agree": 3, "disagree": 0}, "on_each_pair's_order": {"agree": 2, "disagree": 0, "too_close_to_tell": 1}}, "RPBE against r²SCAN": {"on_each_member's_sign": {"agree": 3, "disagree": 0}, "on_each_pair's_order": {"agree": 2, "disagree": 0, "too_close_to_tell": 1}, "mean_difference": -0.0633, "mean_absolute_difference_as_percent_of_the_mean_size": 0.0, "mean_absolute_difference_in_changes_between_members_as_percent_of_their_mean_size": 23.5}, "PBEsol against r²SCAN": {"on_each_member's_sign": {"agree": 3, "disagree": 0}, "on_each_pair's_order": {"agree": 2, "disagree": 0, "too_close_to_tell": 1}, "mean_difference": 0.0933, "mean_absolute_difference_as_percent_of_the_mean_size": 0.0, "mean_absolute_difference_in_changes_between_members_as_percent_of_their_mean_size": 17.6}}}, {"quantity": "shift from free pyridine's N bonded to 2 C, in eV", "methods_and_checks": ["Plane-wave PAW DFT in VASP 6.6.1, as the difference of total energies with and without a core hole, corrected on a surface for the hole's periodic images. Each functional takes the same structure, which r²SCAN+rVV10 in our DFT code relaxed, mostly from a learned potential's proposal. Each element's binding energies are tied to one measured line, so the functionals' agreement on their size shows little, and it's their changes between members that test them. The runs have a frozen core, and on our test molecules r²SCAN's 2p shifts of Al, Si, P and S were on average 6 to 7% larger than all-electron PySCF's, by up to 0.6 eV, and some metals' were off by as large a share or more. A small shift whose initial- and final-state parts nearly cancel can be off by a larger one. A member with unlike atoms of an element gives the sort that its note names. Unless the quantity names an element, that atom can be of another element from one member to the next, as the one that binds comes first. Outside metals each face has its own zero, its vacuum level, so a change of binding energy between faces includes that of their potentials, and spectra wouldn't show it as it stands. Members can differ in their site and coverage, and their own records have the known errors."], "members": [{"member": "Mo(110), with half a layer of O in threefold hollows (2×1)", "note": "1s of N in pyridine, bonded to 2 C, and to 2 Mo of the surface; counted from free pyridine's N bonded to 2 C; its sort is unchecked against measurements", "r²SCAN": -0.2, "RPBE": -0.37, "PBEsol": -0.14}, {"member": "Ru(0001), with a quarter layer of O in hcp hollows (2×2)", "note": "1s of N in pyridine, bonded to 2 C, and to Ru of the surface; counted from free pyridine's N bonded to 2 C; its sort is unchecked against measurements", "r²SCAN": -0.14, "RPBE": -0.3, "PBEsol": -0.07}, {"member": "Ir(111), with a quarter layer of O in fcc hollows (2×2)", "note": "1s of N in pyridine, bonded to 2 C, and to Ir of the surface; counted from free pyridine's N bonded to 2 C; its sort is unchecked against measurements", "r²SCAN": 0.54, "RPBE": 0.35, "PBEsol": 0.56}], "agreement": {"margin": 0.1, "all methods": {"on_each_member's_sign": {"agree": 2, "disagree": 0, "too_close_to_tell": 1}, "on_each_pair's_order": {"agree": 2, "disagree": 0, "too_close_to_tell": 1}}, "RPBE against r²SCAN": {"on_each_member's_sign": {"agree": 3, "disagree": 0}, "on_each_pair's_order": {"agree": 2, "disagree": 0, "too_close_to_tell": 1}, "mean_difference": -0.173, "mean_absolute_difference_as_percent_of_the_mean_size": 59.1, "mean_absolute_difference_in_changes_between_members_as_percent_of_their_mean_size": 4.1}, "PBEsol against r²SCAN": {"on_each_member's_sign": {"agree": 2, "disagree": 0, "too_close_to_tell": 1}, "on_each_pair's_order": {"agree": 2, "disagree": 0, "too_close_to_tell": 1}, "mean_difference": 0.05, "mean_absolute_difference_as_percent_of_the_mean_size": 17.0, "mean_absolute_difference_in_changes_between_members_as_percent_of_their_mean_size": 6.8}}}, {"quantity": "C 1s binding energy from the Fermi level, in eV", "methods_and_checks": ["Plane-wave PAW DFT in VASP 6.6.1, as the difference of total energies with and without a core hole, corrected on a surface for the hole's periodic images. Each functional takes the same structure, which r²SCAN+rVV10 in our DFT code relaxed, mostly from a learned potential's proposal. Each element's binding energies are tied to one measured line, so the functionals' agreement on their size shows little, and it's their changes between members that test them. The runs have a frozen core, and on our test molecules r²SCAN's 2p shifts of Al, Si, P and S were on average 6 to 7% larger than all-electron PySCF's, by up to 0.6 eV, and some metals' were off by as large a share or more. A small shift whose initial- and final-state parts nearly cancel can be off by a larger one. A member with unlike atoms of an element gives the sort that its note names. Unless the quantity names an element, that atom can be of another element from one member to the next, as the one that binds comes first. Outside metals each face has its own zero, its vacuum level, so a change of binding energy between faces includes that of their potentials, and spectra wouldn't show it as it stands. Members can differ in their site and coverage, and their own records have the known errors."], "members": [{"member": "Mo(110), with half a layer of O in threefold hollows (2×1)", "note": "1s of C in pyridine, bonded to H, N and C; its sort is unchecked against measurements", "r²SCAN": 285.13, "RPBE": 285.0, "PBEsol": 285.11}, {"member": "Ru(0001), with a quarter layer of O in hcp hollows (2×2)", "note": "1s of C in pyridine, bonded to H, N and C; its sort is unchecked against measurements", "r²SCAN": 285.01, "RPBE": 284.92, "PBEsol": 284.99}, {"member": "Ir(111), with a quarter layer of O in fcc hollows (2×2)", "note": "1s of C in pyridine, bonded to H, N and C; its sort is unchecked against measurements", "r²SCAN": 284.91, "RPBE": 284.85, "PBEsol": 284.93}], "agreement": {"margin": 0.1, "all methods": {"on_each_member's_sign": {"agree": 3, "disagree": 0}, "on_each_pair's_order": {"agree": 1, "disagree": 0, "too_close_to_tell": 2}}, "RPBE against r²SCAN": {"on_each_member's_sign": {"agree": 3, "disagree": 0}, "on_each_pair's_order": {"agree": 1, "disagree": 0, "too_close_to_tell": 2}, "mean_difference": -0.0933, "mean_absolute_difference_as_percent_of_the_mean_size": 0.0, "mean_absolute_difference_in_changes_between_members_as_percent_of_their_mean_size": 31.8}, "PBEsol against r²SCAN": {"on_each_member's_sign": {"agree": 3, "disagree": 0}, "on_each_pair's_order": {"agree": 2, "disagree": 0, "too_close_to_tell": 1}, "mean_difference": -0.00667, "mean_absolute_difference_as_percent_of_the_mean_size": 0.0, "mean_absolute_difference_in_changes_between_members_as_percent_of_their_mean_size": 18.2}}}, {"quantity": "shift from free pyridine's C bonded to H, N and C, in eV", "methods_and_checks": ["Plane-wave PAW DFT in VASP 6.6.1, as the difference of total energies with and without a core hole, corrected on a surface for the hole's periodic images. Each functional takes the same structure, which r²SCAN+rVV10 in our DFT code relaxed, mostly from a learned potential's proposal. Each element's binding energies are tied to one measured line, so the functionals' agreement on their size shows little, and it's their changes between members that test them. The runs have a frozen core, and on our test molecules r²SCAN's 2p shifts of Al, Si, P and S were on average 6 to 7% larger than all-electron PySCF's, by up to 0.6 eV, and some metals' were off by as large a share or more. A small shift whose initial- and final-state parts nearly cancel can be off by a larger one. A member with unlike atoms of an element gives the sort that its note names. Unless the quantity names an element, that atom can be of another element from one member to the next, as the one that binds comes first. Outside metals each face has its own zero, its vacuum level, so a change of binding energy between faces includes that of their potentials, and spectra wouldn't show it as it stands. Members can differ in their site and coverage, and their own records have the known errors."], "members": [{"member": "Mo(110), with half a layer of O in threefold hollows (2×1)", "note": "1s of C in pyridine, bonded to H, N and C; counted from free pyridine's C bonded to H, N and C; its sort is unchecked against measurements", "r²SCAN": -1.12, "RPBE": -1.31, "PBEsol": -1.13}, {"member": "Ru(0001), with a quarter layer of O in hcp hollows (2×2)", "note": "1s of C in pyridine, bonded to H, N and C; counted from free pyridine's C bonded to H, N and C; its sort is unchecked against measurements", "r²SCAN": -1.11, "RPBE": -1.28, "PBEsol": -1.1}, {"member": "Ir(111), with a quarter layer of O in fcc hollows (2×2)", "note": "1s of C in pyridine, bonded to H, N and C; counted from free pyridine's C bonded to H, N and C; its sort is unchecked against measurements", "r²SCAN": -0.71, "RPBE": -0.9, "PBEsol": -0.73}], "agreement": {"margin": 0.1, "all methods": {"on_each_member's_sign": {"agree": 3, "disagree": 0}, "on_each_pair's_order": {"agree": 2, "disagree": 0, "too_close_to_tell": 1}}, "RPBE against r²SCAN": {"on_each_member's_sign": {"agree": 3, "disagree": 0}, "on_each_pair's_order": {"agree": 2, "disagree": 0, "too_close_to_tell": 1}, "mean_difference": -0.183, "mean_absolute_difference_as_percent_of_the_mean_size": 18.7, "mean_absolute_difference_in_changes_between_members_as_percent_of_their_mean_size": 4.9}, "PBEsol against r²SCAN": {"on_each_member's_sign": {"agree": 3, "disagree": 0}, "on_each_pair's_order": {"agree": 2, "disagree": 0, "too_close_to_tell": 1}, "mean_difference": -0.00667, "mean_absolute_difference_as_percent_of_the_mean_size": 1.4, "mean_absolute_difference_in_changes_between_members_as_percent_of_their_mean_size": 7.3}}}, {"quantity": "shift from free pyridine's C bonded to H and 2 C, in eV", "methods_and_checks": ["Plane-wave PAW DFT in VASP 6.6.1, as the difference of total energies with and without a core hole, corrected on a surface for the hole's periodic images. Each functional takes the same structure, which r²SCAN+rVV10 in our DFT code relaxed, mostly from a learned potential's proposal. Each element's binding energies are tied to one measured line, so the functionals' agreement on their size shows little, and it's their changes between members that test them. The runs have a frozen core, and on our test molecules r²SCAN's 2p shifts of Al, Si, P and S were on average 6 to 7% larger than all-electron PySCF's, by up to 0.6 eV, and some metals' were off by as large a share or more. A small shift whose initial- and final-state parts nearly cancel can be off by a larger one. A member with unlike atoms of an element gives the sort that its note names. Unless the quantity names an element, that atom can be of another element from one member to the next, as the one that binds comes first. Outside metals each face has its own zero, its vacuum level, so a change of binding energy between faces includes that of their potentials, and spectra wouldn't show it as it stands. Members can differ in their site and coverage, and their own records have the known errors."], "members": [{"member": "Mo(110), with half a layer of O in threefold hollows (2×1)", "note": "1s of C in pyridine, bonded to H and 2 C; counted from free pyridine's C bonded to H and 2 C (the one at 290.70 eV in r²SCAN, 1.39 and 1.39 Å from its heavy neighbours); its sort is unchecked against measurements. Of its like atoms that share a line, only the one with the hole gives the shift. They differ in the gas, so a step to another member can include a change of atom.", "r²SCAN": -0.92, "RPBE": -1.13, "PBEsol": -0.99}, {"member": "Ru(0001), with a quarter layer of O in hcp hollows (2×2)", "note": "1s of C in pyridine, bonded to H and 2 C; counted from free pyridine's C bonded to H and 2 C (the one at 290.70 eV in r²SCAN, 1.39 and 1.39 Å from its heavy neighbours); its sort is unchecked against measurements. Of its like atoms that share a line, only the one with the hole gives the shift. They differ in the gas, so a step to another member can include a change of atom.", "r²SCAN": -0.75, "RPBE": -0.92, "PBEsol": -0.79}, {"member": "Ir(111), with a quarter layer of O in fcc hollows (2×2)", "note": "1s of C in pyridine, bonded to H and 2 C; counted from free pyridine's C bonded to H and 2 C (the one at 290.70 eV in r²SCAN, 1.39 and 1.39 Å from its heavy neighbours); its sort is unchecked against measurements. Of its like atoms that share a line, only the one with the hole gives the shift. They differ in the gas, so a step to another member can include a change of atom.", "r²SCAN": -0.34, "RPBE": -0.52, "PBEsol": -0.39}], "agreement": {"margin": 0.1, "all methods": {"on_each_member's_sign": {"agree": 3, "disagree": 0}, "on_each_pair's_order": {"agree": 3, "disagree": 0}}, "RPBE against r²SCAN": {"on_each_member's_sign": {"agree": 3, "disagree": 0}, "on_each_pair's_order": {"agree": 3, "disagree": 0}, "mean_difference": -0.187, "mean_absolute_difference_as_percent_of_the_mean_size": 27.9, "mean_absolute_difference_in_changes_between_members_as_percent_of_their_mean_size": 6.9}, "PBEsol against r²SCAN": {"on_each_member's_sign": {"agree": 3, "disagree": 0}, "on_each_pair's_order": {"agree": 3, "disagree": 0}, "mean_difference": -0.0533, "mean_absolute_difference_as_percent_of_the_mean_size": 8.0, "mean_absolute_difference_in_changes_between_members_as_percent_of_their_mean_size": 5.2}}}, {"quantity": "shift from the substrate's own line, of a surface atom that the species has changed, in eV", "methods_and_checks": ["Plane-wave PAW DFT in VASP 6.6.1, as the difference of total energies with and without a core hole, corrected on a surface for the hole's periodic images. Each functional takes the same structure, which r²SCAN+rVV10 in our DFT code relaxed, mostly from a learned potential's proposal. Each element's binding energies are tied to one measured line, so the functionals' agreement on their size shows little, and it's their changes between members that test them. The runs have a frozen core, and on our test molecules r²SCAN's 2p shifts of Al, Si, P and S were on average 6 to 7% larger than all-electron PySCF's, by up to 0.6 eV, and some metals' were off by as large a share or more. A small shift whose initial- and final-state parts nearly cancel can be off by a larger one. A member with unlike atoms of an element gives the sort that its note names. Unless the quantity names an element, that atom can be of another element from one member to the next, as the one that binds comes first. Outside metals each face has its own zero, its vacuum level, so a change of binding energy between faces includes that of their potentials, and spectra wouldn't show it as it stands. Members can differ in their site and coverage, and their own records have the known errors."], "members": [{"member": "Mo(110), with half a layer of O in threefold hollows (2×1)", "note": "3d5/2 of surface Mo bonded to 2 O and 10 Mo, and to N of the species; its sort is unchecked against measurements", "r²SCAN": 0.51, "RPBE": 0.47, "PBEsol": 0.47}, {"member": "Ru(0001), with a quarter layer of O in hcp hollows (2×2)", "note": "3d5/2 of surface Ru bonded to 9 Ru, and to N of the species; its sort is unchecked against measurements", "r²SCAN": -0.31, "RPBE": -0.29, "PBEsol": -0.26}, {"member": "Ir(111), with a quarter layer of O in fcc hollows (2×2)", "note": "4f7/2 of surface Ir bonded to 9 Ir, and to N of the species; its sort is unchecked against measurements", "r²SCAN": -0.29, "RPBE": -0.3, "PBEsol": -0.28}], "agreement": {"margin": 0.1, "all methods": {"on_each_member's_sign": {"agree": 3, "disagree": 0}, "on_each_pair's_order": {"agree": 2, "disagree": 0, "too_close_to_tell": 1}}, "RPBE against r²SCAN": {"on_each_member's_sign": {"agree": 3, "disagree": 0}, "on_each_pair's_order": {"agree": 2, "disagree": 0, "too_close_to_tell": 1}, "mean_difference": -0.01, "mean_absolute_difference_as_percent_of_the_mean_size": 6.3, "mean_absolute_difference_in_changes_between_members_as_percent_of_their_mean_size": 7.3}, "PBEsol against r²SCAN": {"on_each_member's_sign": {"agree": 3, "disagree": 0}, "on_each_pair's_order": {"agree": 2, "disagree": 0, "too_close_to_tell": 1}, "mean_difference": 0.00667, "mean_absolute_difference_as_percent_of_the_mean_size": 9.0, "mean_absolute_difference_in_changes_between_members_as_percent_of_their_mean_size": 11.0}}}]}